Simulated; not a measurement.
{"formula": "LaCoF5", "space_group": "C2/c", "property": "relaxed structure and formation energy", "method": {"name": "r²SCAN+U (U = 2.3 eV on Co)", "program": "dft", "known_error": "On oxides and halides with a U in our tests, it missed measured formation enthalpies by 0.03 eV per atom and volumes by 1% on average. Its competing phases and elements may have used any of our builds. Put on one zero, their energies agreed within 0.13 meV per atom in nine of ten, but about one magnetic run in fifty ended in another state."}, "notes": ["A learned potential took the relaxation's first steps, and DFT finished it. No distortion of lower symmetry was looked for, except any that an order of spins or orbitals brings, so the crystal may be unstable against one.", "The hull is built from a list of measured and predicted phases of these elements, in the same method. Most of those were relaxed by a learned potential and then loosely by DFT, which in a few left the potential's cell as it was.", "The energies of the metals with a U, and of O₂, F₂ and Cl₂, each have a shift that is fitted to measured formation enthalpies.", "In our tests on fluorides of Cr and Co, the method favoured the metal's higher valence by about 0.2 eV per metal atom, which bears on the energy above the hull.", "A label such as F1 counts that element's sites, in the structure's order.", "The formation energy is relative to double hcp La, Co's fitted energy and F₂'s fitted energy.", "Our list of phases has no other structure of this formula, so none was compared.", "In our tests on five chlorides and bromides, the gap in r²SCAN with a U was up to 1.5 eV too narrow. We have tested no fluoride, whose gap may be several eV too narrow.", "r²SCAN+U can choose the wrong magnetic order, or give one to a crystal that really has none."], "caution": "Some of these results are doubtful; see the notes after them.", "structure": {"cell": {"a": 9.355, "b": 6.788, "c": 7.965, "beta": 114.84}, "sites": [["La", "4e", 0, 0.444, 0.25], ["Co", "4a", 0, 0, 0], ["F", "4e", 0, 0.0894, 0.25], ["F", "8f", 0.01, 0.3043, 0.9695], ["F", "8f", 0.2322, 0.0222, 0.6201]], "relaxed_in": "r²SCAN+U (U = 2.3 eV on Co)", "before_relaxation": {"source": "a calculated one from the Alexandria database", "space_group": "C2/c", "cell": {"a": 9.405, "b": 6.847, "c": 8.012, "beta": 115.01}, "sites": [["La", "4e", 0, 0.445, 0.25], ["Co", "4a", 0, 0, 0], ["F", "4e", 0, 0.0921, 0.25], ["F", "8f", 0.0105, 0.3052, 0.9694], ["F", "8f", 0.2332, 0.0229, 0.6204]]}}, "values": {"formation_energy_eV_per_atom": -3.492, "energy_above_hull_meV_per_atom": 106, "band_gap_eV": 3.97, "gap_is_direct": false, "least_direct_gap_eV": 3.99, "density_g_per_cm3": 4.24, "volume_Å3_per_atom": 16.39, "magnetic_order": "antiferromagnetic", "kind_of_order_is_decided_in_this_method": true, "net_moment_μB_per_formula_unit": 0.0, "dimensions_of_bonding": 3, "is_polar": false, "nearest_neighbours_Å": {"Co–F": 1.98, "La–F": 2.29}, "neighbours": {"La": "7 F at 2.29 to 2.46 Å [distorted LaF₇ pentagonal bipyramid]", "Co": "6 F (2 at 1.98, 2 at 2.08 and 2 at 2.09 Å) [CoF₆ octahedron, angles 81 to 99°]", "F1": "2 Co at 2.08 Å (146° apart) and 1 La at 2.41 Å", "F2": "1 Co at 2.09 Å and 2 La at 2.42 and 2.46 Å", "F3": "1 Co at 1.98 Å and 1 La at 2.29 Å"}, "shortest_distances_of_other_pairs_Å": {"La–Co": 3.61, "Co–Co": 3.98}, "lowest_mixture_of_other_formulas": [{"formula": "LaF3", "space_group": "P-3c1", "share_of_atoms": 0.571, "formation_energy_eV_per_atom": -4.524, "structure_is_from": "the Materials Project"}, {"formula": "CoF2", "space_group": "P4_2/mnm", "share_of_atoms": 0.429, "formation_energy_eV_per_atom": -2.363, "structure_is_from": "the Materials Project"}], "energy_above_that_mixture_meV_per_atom": 106}, "notes_on_the_results": {"notes": ["Through its 7 F, La shares edges with 2 La and 2 Co, and corners with 4 Co. Through its 6 F, Co shares edges with 2 La, and corners with 4 La and 2 Co (Co–F–Co 146°).", "Occupations of the d shells' natural orbitals, out of 1 for each spin, with U = 2.3 eV on Co: Co, majority 1.00 × 4, 0.99 and minority 1.00 × 2, 0.09, 0.07, 0.03.", "The electrons with a U may settle in several states, and this is the lowest that a search found in this cell.", "The band gap is indirect, from the zone-boundary point k = (1, 0, 0) to the zone-boundary point k = (0.5, 0.5, −0.5). The least direct gap lies at the zone-boundary point k = (0.5, 0.5, 0). Here k is in the reciprocal axes of the conventional cell."]}, "run_times": {"relaxation_and_ground_state": ["The learned potential PET-OMat, first guess at the structure, which DFT may not use (14 atoms): 12 s on 4 vCPUs (AMD EPYC).", "r²SCAN+U single point, 11 runs (14 atoms): from 9 s (45 k-points, light settings) to 36 s (48 k-points, spin-polarised) on 4 vCPUs, summing to 3.6 min.", "r²SCAN+U single point, 8 runs (spin-polarised): from 10 s (28 atoms, 24 k-points, light settings) to 33 s (14 atoms, 192 k-points) on 16 vCPUs (AMD EPYC), summing to 2.0 min.", "r²SCAN+U search for the lowest filling of the orbitals, 2 runs (14 atoms, 15 k-points, spin-polarised, light settings): 19 s to 3.5 min each on 4 vCPUs (AMD EPYC).", "r²SCAN+U relaxation (14 atoms, 48 k-points, spin-polarised, 5 steps): 13 s on 16 vCPUs (AMD EPYC).", "r²SCAN+U single point with band energies, 2 runs (14 atoms, 192 k-points, spin-polarised): 34 s (bands at 179 k-points) and 35 s (bands at 110 k-points) on 16 vCPUs (AMD EPYC).", "Together these used 84 vCPU-minutes."]}}